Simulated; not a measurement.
{"formula": "Ti2ON2", "space_group": "P1", "property": "band gap under pressure", "method": {"name": "r²SCAN, from cells of slightly less and more volume with the shape and atoms relaxed, at 0 K", "program": "dft", "known_error": "In our tests of r²SCAN on nine mostly stiff crystals without moments, the gap's dE/d ln V was on average 1.0 eV from the measured one and its dE/dP 7 meV per GPa, though a soft crystal's error per GPa can be many times that."}, "notes": ["The remaining notes are on the crystal's structure and ground state.", "The gap in r²SCAN is typically 20 to 30% too narrow, by our tests."], "structure": {"cell": {"a": 8.162, "b": 8.162, "c": 8.163, "alpha": 109.38, "beta": 109.54, "gamma": 109.39}, "sites": [["Ti", "1a", 0, 0, 0], ["Ti", "1a", 0.0048, 0.5053, 0.5223], ["Ti", "1a", 0.0459, 0.2612, 0.8153], ["Ti", "1a", 0.2109, 0.4653, 0.2631], ["Ti", "1a", 0.2533, 0.7122, 0.9797], ["Ti", "1a", 0.2744, 0.2334, 0.486], ["Ti", "1a", 0.3035, 0.0586, 0.7726], ["Ti", "1a", 0.4696, 0.7589, 0.7306], ["Ti", "1a", 0.5138, 0.0252, 0.533], ["Ti", "1a", 0.5182, 0.5325, 0.0354], ["Ti", "1a", 0.5636, 0.2737, 0.3098], ["Ti", "1a", 0.7197, 0.976, 0.2729], ["Ti", "1a", 0.7496, 0.2971, 0.0549], ["Ti", "1a", 0.7665, 0.8131, 0.5611], ["Ti", "1a", 0.8014, 0.5552, 0.7632], ["Ti", "1a", 0.9817, 0.777, 0.2363], ["O", "1a", 0.0209, 0.5646, 0.2904], ["O", "1a", 0.2355, 0.7911, 0.7516], ["O", "1a", 0.2787, 0.2888, 0.745], ["O", "1a", 0.2841, 0.2499, 0.2481], ["O", "1a", 0.4651, 0.9779, 0.2459], ["O", "1a", 0.4681, 0.7416, 0.4686], ["O", "1a", 0.7379, 0.5038, 0.9726], ["O", "1a", 0.9722, 0.0262, 0.2552], ["N", "1a", 0.0054, 0.4684, 0.7447], ["N", "1a", 0.052, 0.0045, 0.7851], ["N", "1a", 0.0622, 0.7906, 0.0337], ["N", "1a", 0.2354, 0.9663, 0.4796], ["N", "1a", 0.2496, 0.4776, 0.5295], ["N", "1a", 0.289, 0.5265, 0.0744], ["N", "1a", 0.4988, 0.2784, 0.0591], ["N", "1a", 0.5166, 0.7489, 0.9794], ["N", "1a", 0.5486, 0.2908, 0.5711], ["N", "1a", 0.5613, 0.0549, 0.7946], ["N", "1a", 0.736, 0.7817, 0.7929], ["N", "1a", 0.7498, 0.7421, 0.2931], ["N", "1a", 0.7765, 0.553, 0.5081], ["N", "1a", 0.7836, 0.0637, 0.558], ["N", "1a", 0.789, 0.2416, 0.2859], ["N", "1a", 0.9657, 0.2423, 0.0126]], "relaxed_in": "r²SCAN", "starting_structure": "a calculated one from the Materials Project"}, "values": {"gap_slope_with_pressure_meV_per_GPa": -4.6, "gap_slope_with_log_volume_eV": 1.04, "least_direct_gap_slope_with_log_volume_eV": 1.04, "hydrostatic_bulk_modulus_GPa": 228}, "ground_state": {"method": "r²SCAN", "program": "dft", "energy_above_hull_meV_per_atom": 61, "band_gap_eV": 1.27, "magnetic_order": "none"}, "notes_on_the_results": {"notes": ["With 2% less and more volume (steps of 0.02 in ln V), and the shape and atoms relaxed, the pressure changes by +4.79 and −4.31 GPa, which is a bulk modulus of 228 GPa. Each 1% of volume changes a by 0.33%, b by 0.33% and c by 0.33%, and the angles too.", "The r²SCAN gap changes by −18 meV when squeezed and by +23 meV when stretched, so dE/d ln V is 1.04 eV and dE/dP is −4.6 meV per GPa.", "The gap stays direct, so the least direct gap has nearly the same slope."]}, "run_times": {"this_property": ["r²SCAN relaxation in a fixed cell, 9 runs (40 atoms, 96 k-points): from 58 s (1 step) to 4.3 min (5 steps) on 16 vCPUs, summing to 27 min.", "r²SCAN single point with band energies, 3 runs (40 atoms, 3×3×3 k-mesh, bands at 52 k-points): 43 to 59 s each on 16 vCPUs (Intel Xeon), summing to 2.6 min.", "Together these used 7.8 vCPU-hours."]}}